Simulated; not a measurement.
{"series": "F atoms in place of O in amorphous In–Zn oxides", "what_changes": "Zn's share of the cations, and the rate of cooling where the members' names differ in it", "about": "These values are gathered from the members' own records, and the series may have further members that aren't given here. A pair of members is compared in the methods that have both. The methods disagree on it if two put it in opposite orders, each by more than any stated margin, and it's otherwise too close to tell if one is within that margin. Signs are counted likewise. A percentage is null where the mean size is within the margin. Agreement between methods doesn't show that they're right.", "quantities": [{"quantity": "the mean over sites of the barrier of the lowest hop found at charge +1 (F moves to another place), in eV", "methods_and_checks": ["Plane-wave PAW DFT in our DFT code, in periodic amorphous cells of about 72 metal atoms that a learned potential quenched and r²SCAN relaxed. r²SCAN found the structures, and the hybrids are single points there. DD-PBE0 has 1/ε∞ of exact exchange, and HISS is a double range-separated hybrid. Each site is an O that was chosen at random, apart from its cell's others. \"HSE06, relaxed\" is no single point, but has each structure converged again in HSE06. At each charge DFT relaxed starting structures about the site. Where a first round of those gave a form of the wanted sort, with an even number of electrons, a learned potential proposed more. The lowest form of that sort was taken, which needn't be the lowest in the cell. Where hops were searched, it then settled, step by step, into any lower minimum that it reaches with its charge kept, either over less than 0.2 eV or, if that minimum is no hop away, by a way no higher than its lowest hop. The film wasn't annealed about it. At +1 it's the ion F⁻ at the chosen O's site, or within 2.5 Å of it. At −1, r²SCAN searched for a form that traps two further electrons on metals, of which one lies within 4.2 Å of that site or of the ion. Where there is none, or the level (+1/−1) lies over the conduction edge, it's a shallow donor as far as this search shows, and any such trap is at most metastable. Its starts had the ion at or beside its site, so that form and level are for an ion that has had no time to diffuse away. Parting into a neutral vacancy and a distant ion is often lower, and is estimated apart, where both were calculated. That adds the vacancy's formation energy to that of the added ion that is its cell's lowest in r²SCAN, with no interaction or barrier. Charge 0 wasn't searched, since all three traps of one electron that we tested gave it to the band in a larger cell. A hop moves the defect by over 1.5 Å, or changes which anions are bonded to each other. It keeps its charge all the way, and in r²SCAN has a barrier back of at least 0.15 eV. Ways on which the charge leaves for a band weren't aimed at, and don't count. A move of under 2.5 Å counts only if the ion both loses a metal and gains one. Changing places with an O was hardly searched. A hop may only cross the void that it's in, and leaving that can take several times as much, so the lowest doesn't show how mobile it is. Its hops were aimed at places between the film's atoms. Most leave its own site vacant, though an O may move in. Those by way of a second vacancy, which may be far lower, weren't searched. A hop's barrier is r²SCAN's highest saddle over the start, with no zero-point energy or correction for images. Where it has several, those within 0.1 eV of that one were tested too, and some lower ones, as where its prefactor is large. Its rate adds the waiting time over any of them that lengthens the wait by a quarter or more in some method. An untested one may still be the slowest. A rate is along that one way, and counts no time in any minimum but the start. A hop's end may fall further. A single hop may be undone, so these aren't the activation energies of diffusion. A hop is a site's lowest of its sort in r²SCAN, even where the defect would sooner ionise. A site has no value where none of that sort was converged, and may have none where its search suggests a lower one, so those that have one needn't be typical. Nor has it one in a method in which the hop is shallow, with a filled level at its start or a counted saddle over the conduction edge or within 0.3 eV of it. Of a site's hops that end with the same sort of bonds among anions, only the lowest counts, and none does where a lower way was left unjoined. Two sites that lead to one form and hop count once. The methods share their sites, so they can agree on a difference that is only the sites' scatter. At 14 sites of seven such defects in two compositions, r²SCAN's search was repeated with about twice the starts and paths. Two, of F and Cl in an O's place, found lower starts and hadn't ended. Of the others' 14 lowest barriers, eight stayed within 0.05 eV, and six fell, by 3 to 23%, so a lower hop is often missed. Converged again in cells four times as large, in r²SCAN at the lower cutoff, 13 barriers moved by 0.06 eV (root mean square; 4% of their mean), and one of them by about 20%. Another, which moves 26 atoms, didn't converge there. At the same structures, 94 r²SCAN barriers, none of them O₂'s, differed in VASP by 0.05 eV (root mean square; 4% of their mean), and the oxide ion's by 9%. Against the RPA at the same structures, 131 barriers of F, Cl, N₂ and the oxide ion differed by 8% in r²SCAN, 4% in HSE06, 5% in DD-PBE0 and 14% in HISS (root mean squares, over their mean of 1.3 eV). These defects' prefactors weren't tested, and nor was the harmonic approximation. We know of no measured barrier or rate that is surely this defect's, so these values are unchecked."], "members": [{"member": "In:Ga:Zn = 1:0:0, cooled at 30 K/ps", "note": "Over 11 of 14 sites, with a standard error of about 0.20. Those that have it needn't be typical.", "r²SCAN": 1.42, "HSE06": 1.42, "DD-PBE0": 1.42, "HISS": 1.51, "HSE06, relaxed": 1.4}, {"member": "In:Ga:Zn = 5:0:1, cooled at 30 K/ps", "note": "Over 11 of 14 sites, with a standard error of about 0.16. Those that have it needn't be typical.", "r²SCAN": 1.54, "HSE06": 1.54, "DD-PBE0": 1.55, "HISS": 1.59, "HSE06, relaxed": 1.54}, {"member": "In:Ga:Zn = 2:0:1, cooled at 30 K/ps", "note": "Over 12 of 16 sites, with a standard error of about 0.09. Those that have it needn't be typical.", "r²SCAN": 1.26, "HSE06": 1.27, "DD-PBE0": 1.27, "HISS": 1.31, "HSE06, relaxed": 1.26}, {"member": "In:Ga:Zn = 1:0:1, cooled at 10 K/ps", "note": "Over 10 of 14 sites, with a standard error of about 0.12. Those that have it needn't be typical.", "r²SCAN": 1.5, "HSE06": 1.58, "DD-PBE0": 1.58, "HISS": 1.75, "HSE06, relaxed": 1.58}, {"member": "In:Ga:Zn = 1:0:2, cooled at 10 K/ps", "note": "Over 12 of 14 sites, with a standard error of about 0.20.", "r²SCAN": 1.17, "HSE06": 1.19, "DD-PBE0": 1.19, "HISS": 1.25, "HSE06, relaxed": 1.18}, {"member": "In:Ga:Zn = 1:0:3, cooled at 30 K/ps", "note": "Over 12 of 14 sites, with a standard error of about 0.14.", "r²SCAN": 1.54, "HSE06": 1.63, "DD-PBE0": 1.63, "HISS": 1.73, "HSE06, relaxed": 1.63}, {"member": "In:Ga:Zn = 1:0:5, cooled at 30 K/ps", "note": "Over 9 of 12 sites, with a standard error of about 0.14. Those that have it needn't be typical.", "r²SCAN": 1.55, "HSE06": 1.61, "DD-PBE0": 1.61, "HISS": 1.65, "HSE06, relaxed": 1.61}], "agreement": {"margin": 0.29, "all methods": {"on_each_member's_sign": {"agree": 7, "disagree": 0}, "on_each_pair's_order": {"agree": 4, "disagree": 0, "too_close_to_tell": 17}}, "HSE06 against r²SCAN": {"on_each_member's_sign": {"agree": 7, "disagree": 0}, "on_each_pair's_order": {"agree": 4, "disagree": 0, "too_close_to_tell": 17}, "mean_difference": 0.0371, "mean_absolute_difference_as_percent_of_the_mean_size": 2.6, "mean_absolute_difference_in_changes_between_members_as_percent_of_their_mean_size": null}, "DD-PBE0 against r²SCAN": {"on_each_member's_sign": {"agree": 7, "disagree": 0}, "on_each_pair's_order": {"agree": 4, "disagree": 0, "too_close_to_tell": 17}, "mean_difference": 0.0386, "mean_absolute_difference_as_percent_of_the_mean_size": 2.7, "mean_absolute_difference_in_changes_between_members_as_percent_of_their_mean_size": null}, "HISS against r²SCAN": {"on_each_member's_sign": {"agree": 7, "disagree": 0}, "on_each_pair's_order": {"agree": 4, "disagree": 0, "too_close_to_tell": 17}, "mean_difference": 0.116, "mean_absolute_difference_as_percent_of_the_mean_size": 8.1, "mean_absolute_difference_in_changes_between_members_as_percent_of_their_mean_size": null}, "HSE06, relaxed against r²SCAN": {"on_each_member's_sign": {"agree": 7, "disagree": 0}, "on_each_pair's_order": {"agree": 4, "disagree": 0, "too_close_to_tell": 17}, "mean_difference": 0.0314, "mean_absolute_difference_as_percent_of_the_mean_size": 2.6, "mean_absolute_difference_in_changes_between_members_as_percent_of_their_mean_size": null}}}, {"quantity": "the mean over sites of log10 of the rate per second of the lowest hop found at charge +1 (F moves to another place), at 400 °C", "methods_and_checks": ["Plane-wave PAW DFT in our DFT code, in periodic amorphous cells of about 72 metal atoms that a learned potential quenched and r²SCAN relaxed. r²SCAN found the structures, and the hybrids are single points there. DD-PBE0 has 1/ε∞ of exact exchange, and HISS is a double range-separated hybrid. Each site is an O that was chosen at random, apart from its cell's others. \"HSE06, relaxed\" is no single point, but has each structure converged again in HSE06. At each charge DFT relaxed starting structures about the site. Where a first round of those gave a form of the wanted sort, with an even number of electrons, a learned potential proposed more. The lowest form of that sort was taken, which needn't be the lowest in the cell. Where hops were searched, it then settled, step by step, into any lower minimum that it reaches with its charge kept, either over less than 0.2 eV or, if that minimum is no hop away, by a way no higher than its lowest hop. The film wasn't annealed about it. At +1 it's the ion F⁻ at the chosen O's site, or within 2.5 Å of it. At −1, r²SCAN searched for a form that traps two further electrons on metals, of which one lies within 4.2 Å of that site or of the ion. Where there is none, or the level (+1/−1) lies over the conduction edge, it's a shallow donor as far as this search shows, and any such trap is at most metastable. Its starts had the ion at or beside its site, so that form and level are for an ion that has had no time to diffuse away. Parting into a neutral vacancy and a distant ion is often lower, and is estimated apart, where both were calculated. That adds the vacancy's formation energy to that of the added ion that is its cell's lowest in r²SCAN, with no interaction or barrier. Charge 0 wasn't searched, since all three traps of one electron that we tested gave it to the band in a larger cell. A hop moves the defect by over 1.5 Å, or changes which anions are bonded to each other. It keeps its charge all the way, and in r²SCAN has a barrier back of at least 0.15 eV. Ways on which the charge leaves for a band weren't aimed at, and don't count. A move of under 2.5 Å counts only if the ion both loses a metal and gains one. Changing places with an O was hardly searched. A hop may only cross the void that it's in, and leaving that can take several times as much, so the lowest doesn't show how mobile it is. Its hops were aimed at places between the film's atoms. Most leave its own site vacant, though an O may move in. Those by way of a second vacancy, which may be far lower, weren't searched. A hop's barrier is r²SCAN's highest saddle over the start, with no zero-point energy or correction for images. Where it has several, those within 0.1 eV of that one were tested too, and some lower ones, as where its prefactor is large. Its rate adds the waiting time over any of them that lengthens the wait by a quarter or more in some method. An untested one may still be the slowest. A rate is along that one way, and counts no time in any minimum but the start. A hop's end may fall further. A single hop may be undone, so these aren't the activation energies of diffusion. A hop is a site's lowest of its sort in r²SCAN, even where the defect would sooner ionise. A site has no value where none of that sort was converged, and may have none where its search suggests a lower one, so those that have one needn't be typical. Nor has it one in a method in which the hop is shallow, with a filled level at its start or a counted saddle over the conduction edge or within 0.3 eV of it. Of a site's hops that end with the same sort of bonds among anions, only the lowest counts, and none does where a lower way was left unjoined. Rates are from harmonic transition-state theory with quantum modes and no thermal expansion, times Skodje and Truhlar's tunnelling factor for a parabolic barrier. A prefactor is one saddle's rate divided by exp(−barrier/kT), so it includes the zero-point energy, which the barrier leaves out. Every method's rate has r²SCAN's prefactor, in which any other mode within 15 cm⁻¹ of zero counts as 15. Two sites that lead to one form and hop count once. The methods share their sites, so they can agree on a difference that is only the sites' scatter. At 14 sites of seven such defects in two compositions, r²SCAN's search was repeated with about twice the starts and paths. Two, of F and Cl in an O's place, found lower starts and hadn't ended. Of the others' 14 lowest barriers, eight stayed within 0.05 eV, and six fell, by 3 to 23%, so a lower hop is often missed. Converged again in cells four times as large, in r²SCAN at the lower cutoff, 13 barriers moved by 0.06 eV (root mean square; 4% of their mean), and one of them by about 20%. Another, which moves 26 atoms, didn't converge there. At the same structures, 94 r²SCAN barriers, none of them O₂'s, differed in VASP by 0.05 eV (root mean square; 4% of their mean), and the oxide ion's by 9%. Against the RPA at the same structures, 131 barriers of F, Cl, N₂ and the oxide ion differed by 8% in r²SCAN, 4% in HSE06, 5% in DD-PBE0 and 14% in HISS (root mean squares, over their mean of 1.3 eV). These defects' prefactors weren't tested, and nor was the harmonic approximation. We know of no measured barrier or rate that is surely this defect's, so these values are unchecked."], "members": [{"member": "In:Ga:Zn = 1:0:0, cooled at 30 K/ps", "note": "Over 11 of 14 sites, with a standard error of about 1.45. Those that have it needn't be typical.", "r²SCAN": 2.8, "HSE06": 2.8, "DD-PBE0": 2.8, "HISS": 2.1, "HSE06, relaxed": 2.9}, {"member": "In:Ga:Zn = 5:0:1, cooled at 30 K/ps", "note": "Over 11 of 14 sites, with a standard error of about 1.09. Those that have it needn't be typical.", "r²SCAN": 1.0, "HSE06": 0.9, "DD-PBE0": 0.9, "HISS": 0.6, "HSE06, relaxed": 1.0}, {"member": "In:Ga:Zn = 2:0:1, cooled at 30 K/ps", "note": "Over 12 of 16 sites, with a standard error of about 0.80. Those that have it needn't be typical.", "r²SCAN": 4.0, "HSE06": 3.9, "DD-PBE0": 3.9, "HISS": 3.5, "HSE06, relaxed": 4.0}, {"member": "In:Ga:Zn = 1:0:1, cooled at 10 K/ps", "note": "Over 8 of 14 sites, with a standard error of about 0.93. Those that have it needn't be typical.", "r²SCAN": 1.9, "HSE06": 1.5, "DD-PBE0": 1.5, "HISS": 0.6, "HSE06, relaxed": 1.5}, {"member": "In:Ga:Zn = 1:0:2, cooled at 10 K/ps", "note": "Over 12 of 14 sites, with a standard error of about 1.50.", "r²SCAN": 4.3, "HSE06": 4.2, "DD-PBE0": 4.2, "HISS": 3.8, "HSE06, relaxed": 4.3}, {"member": "In:Ga:Zn = 1:0:3, cooled at 30 K/ps", "note": "Over 12 of 14 sites, with a standard error of about 1.10.", "r²SCAN": 1.4, "HSE06": 0.7, "DD-PBE0": 0.7, "HISS": 0.0, "HSE06, relaxed": 0.7}, {"member": "In:Ga:Zn = 1:0:5, cooled at 30 K/ps", "note": "Over 9 of 12 sites, with a standard error of about 1.07. Those that have it needn't be typical.", "r²SCAN": 1.2, "HSE06": 0.7, "DD-PBE0": 0.7, "HISS": 0.4, "HSE06, relaxed": 0.7}], "agreement": {"margin": 2.12, "all methods": {"on_each_member's_sign": {"agree": 2, "disagree": 0, "too_close_to_tell": 5}, "on_each_pair's_order": {"agree": 7, "disagree": 0, "too_close_to_tell": 14}}, "HSE06 against r²SCAN": {"on_each_member's_sign": {"agree": 3, "disagree": 0, "too_close_to_tell": 4}, "on_each_pair's_order": {"agree": 7, "disagree": 0, "too_close_to_tell": 14}, "mean_difference": -0.271, "mean_absolute_difference_as_percent_of_the_mean_size": 11.4, "mean_absolute_difference_in_changes_between_members_as_percent_of_their_mean_size": null}, "DD-PBE0 against r²SCAN": {"on_each_member's_sign": {"agree": 3, "disagree": 0, "too_close_to_tell": 4}, "on_each_pair's_order": {"agree": 7, "disagree": 0, "too_close_to_tell": 14}, "mean_difference": -0.271, "mean_absolute_difference_as_percent_of_the_mean_size": 11.4, "mean_absolute_difference_in_changes_between_members_as_percent_of_their_mean_size": null}, "HISS against r²SCAN": {"on_each_member's_sign": {"agree": 2, "disagree": 0, "too_close_to_tell": 5}, "on_each_pair's_order": {"agree": 7, "disagree": 0, "too_close_to_tell": 14}, "mean_difference": -0.8, "mean_absolute_difference_as_percent_of_the_mean_size": 33.7, "mean_absolute_difference_in_changes_between_members_as_percent_of_their_mean_size": null}, "HSE06, relaxed against r²SCAN": {"on_each_member's_sign": {"agree": 3, "disagree": 0, "too_close_to_tell": 4}, "on_each_pair's_order": {"agree": 7, "disagree": 0, "too_close_to_tell": 14}, "mean_difference": -0.214, "mean_absolute_difference_as_percent_of_the_mean_size": 10.2, "mean_absolute_difference_in_changes_between_members_as_percent_of_their_mean_size": null}}}, {"quantity": "the mean over sites of the level (+1/−1) from the conduction edge, in eV", "methods_and_checks": ["Plane-wave PAW DFT in our DFT code, in periodic amorphous cells of about 72 metal atoms that a learned potential quenched and r²SCAN relaxed. r²SCAN found the structures, and the hybrids are single points there. DD-PBE0 has 1/ε∞ of exact exchange, and HISS is a double range-separated hybrid. Each site is an O that was chosen at random, apart from its cell's others. \"HSE06, relaxed\" is no single point, but has each structure converged again in HSE06. At each charge DFT relaxed starting structures about the site. Where a first round of those gave a form of the wanted sort, with an even number of electrons, a learned potential proposed more. The lowest form of that sort was taken, which needn't be the lowest in the cell. Where hops were searched, it then settled, step by step, into any lower minimum that it reaches with its charge kept, either over less than 0.2 eV or, if that minimum is no hop away, by a way no higher than its lowest hop. The film wasn't annealed about it. At +1 it's the ion F⁻ at the chosen O's site, or within 2.5 Å of it. At −1, r²SCAN searched for a form that traps two further electrons on metals, of which one lies within 4.2 Å of that site or of the ion. Where there is none, or the level (+1/−1) lies over the conduction edge, it's a shallow donor as far as this search shows, and any such trap is at most metastable. Its starts had the ion at or beside its site, so that form and level are for an ion that has had no time to diffuse away. Parting into a neutral vacancy and a distant ion is often lower, and is estimated apart, where both were calculated. That adds the vacancy's formation energy to that of the added ion that is its cell's lowest in r²SCAN, with no interaction or barrier. Charge 0 wasn't searched, since all three traps of one electron that we tested gave it to the band in a larger cell. A formation energy has the Fermi level at the same method's conduction edge, counts F from ½F₂ and O from ½O₂ at rest, and has Kumagai and Oba's correction for a charge's images. A level (q/q′) is the Fermi level at which those charges' lowest forms tie. Unless they say otherwise, levels are counted from the same method's conduction edge in the perfect cell, with its atoms at rest, so a positive one is in the band. The valence edge is that cell's highest filled level, and a level under it means that the holes would rather be in the band. Two charges' forms may lie at different places, and what is calculated from both then includes the energy of that move. A site that has no such form, as one that traps nothing, has no value. Two sites that lead to one form count once. The methods share their sites, so they can agree on a difference that is only the sites' scatter. At 30 sites of ten such defects in three compositions, r²SCAN's search was repeated with up to twice the starts and other random shakes. Of their 55 forms, 51 kept their energy within 0.05 eV. The other four differed by 0.3 to 0.5 eV (20 to 35% of r²SCAN's mean gap), two each way, so a search can miss a lower form. The two that fell were among the five traps beside F or Cl, so the level (+1/−1) may well be too high, there by 0.15 eV. In cells four times as large, relaxed again in r²SCAN at the lower cutoff and with no new search, 55 formation energies moved by 0.13 eV, and 39 levels by 0.12 (root mean squares; both about 9% of that gap). Those of charged added O, of two holes and of two trapped electrons moved by up to 0.5. At the same structures, 16 r²SCAN levels differed in VASP by 0.04 eV, and 47 formation energies by 0.08 (root mean squares; 3 and 6% of that gap). From each method's conduction edge, 27 two-electron levels of added O, and of N, F or Cl in an O's place, lay on average 0.60 eV higher in r²SCAN than in the RPA with G₀W₀'s edge, and 0.42 higher in HSE06 (20 and 14% of G₀W₀'s gap). DD-PBE0's and HISS's differed from the RPA's by 2 and 4% of it (root mean squares). No energy or level of this defect in an amorphous film was compared with a measurement, so those and their trends with composition are unchecked. In crystals, the enthalpies of making ZnF₂ and GaF₃ from their metals' oxides and F₂, with O₂ given off, were compared with measured ones, at 298 K and with r²SCAN's harmonic modes. HSE06's were 2.5% off (0.05 eV for each F; a root mean square), within our bar of 0.2 eV, r²SCAN's and DD-PBE0's 3%, and HISS's 6%. In crystalline In₂O₃ and ZnO, r²SCAN's search found no form that traps further electrons. That agrees with measured films of In₂O₃ and (Mg,Zn)O, in which F is a shallow donor, though most of their F gives no carrier. HSE06's gap of amorphous InGaZnO₄ is 21% under measured ones, and DD-PBE0's and HISS's are 8 to 9% over."], "members": [{"member": "In:Ga:Zn = 1:0:0, cooled at 30 K/ps", "note": "Over 9 of 14 sites, with a standard error of about 0.12. It leaves out the 5 at which r²SCAN found no trap. At 9 of the 9 the trap is shallow in r²SCAN, and a larger cell may not hold it. Hops were searched at 14 sites, which lets a form settle lower.", "r²SCAN": 1.42, "HSE06": 1.29, "DD-PBE0": 1.01, "HISS": 1.04, "HSE06, relaxed": 1.24}, {"member": "In:Ga:Zn = 5:0:1, cooled at 30 K/ps", "note": "Over 12 of 14 sites, with a standard error of about 0.09. It leaves out the 2 at which r²SCAN found no trap. At 12 of the 12 the trap is shallow in r²SCAN, and a larger cell may not hold it. Hops were searched at 14 sites, which lets a form settle lower.", "r²SCAN": 1.36, "HSE06": 1.23, "DD-PBE0": 0.95, "HISS": 0.97}, {"member": "In:Ga:Zn = 2:0:1, cooled at 30 K/ps", "note": "Over 8 of 16 sites, with a standard error of about 0.11. It leaves out the 8 at which r²SCAN found no trap. At 8 of the 8 the trap is shallow in r²SCAN, and a larger cell may not hold it. Hops were searched at 16 sites, which lets a form settle lower.", "r²SCAN": 1.31, "HSE06": 1.15, "DD-PBE0": 0.86, "HISS": 0.88, "HSE06, relaxed": 1.1}, {"member": "In:Ga:Zn = 1:0:1, cooled at 10 K/ps", "note": "Over 10 of 14 sites, with a standard error of about 0.18. It leaves out the 4 at which r²SCAN found no trap. At 10 of the 10 the trap is shallow in r²SCAN, and a larger cell may not hold it. Hops were searched at 13 sites, which lets a form settle lower.", "r²SCAN": 1.29, "HSE06": 1.13, "DD-PBE0": 0.84, "HISS": 0.88, "HSE06, relaxed": 1.09}, {"member": "In:Ga:Zn = 1:0:2, cooled at 10 K/ps", "note": "Over 11 of 14 sites, with a standard error of about 0.13. It leaves out the 3 at which r²SCAN found no trap. At 10 of the 11 the trap is shallow in r²SCAN, and a larger cell may not hold it. Hops were searched at 12 sites, which lets a form settle lower.", "r²SCAN": 1.16, "HSE06": 0.99, "DD-PBE0": 0.69, "HISS": 0.74, "HSE06, relaxed": 0.96}, {"member": "In:Ga:Zn = 1:0:3, cooled at 30 K/ps", "note": "Over 9 of 14 sites, with a standard error of about 0.13. It leaves out the 5 at which r²SCAN found no trap. At 9 of the 9 the trap is shallow in r²SCAN, and a larger cell may not hold it. Hops were searched at 14 sites, which lets a form settle lower.", "r²SCAN": 1.5, "HSE06": 1.33, "HISS": 1.11, "HSE06, relaxed": 1.3}, {"member": "In:Ga:Zn = 1:0:5, cooled at 30 K/ps", "note": "Over 11 of 12 sites, with a standard error of about 0.10. At 11 of the 11 the trap is shallow in r²SCAN, and a larger cell may not hold it. Hops were searched at 11 sites, which lets a form settle lower.", "r²SCAN": 1.16, "HSE06": 0.99, "DD-PBE0": 0.68, "HISS": 0.75, "HSE06, relaxed": 0.96}]}, {"quantity": "the mean over sites of the formation energy at charge +1, in eV", "methods_and_checks": ["Plane-wave PAW DFT in our DFT code, in periodic amorphous cells of about 72 metal atoms that a learned potential quenched and r²SCAN relaxed. r²SCAN found the structures, and the hybrids are single points there. DD-PBE0 has 1/ε∞ of exact exchange, and HISS is a double range-separated hybrid. Each site is an O that was chosen at random, apart from its cell's others. \"HSE06, relaxed\" is no single point, but has each structure converged again in HSE06. At each charge DFT relaxed starting structures about the site. Where a first round of those gave a form of the wanted sort, with an even number of electrons, a learned potential proposed more. The lowest form of that sort was taken, which needn't be the lowest in the cell. Where hops were searched, it then settled, step by step, into any lower minimum that it reaches with its charge kept, either over less than 0.2 eV or, if that minimum is no hop away, by a way no higher than its lowest hop. The film wasn't annealed about it. At +1 it's the ion F⁻ at the chosen O's site, or within 2.5 Å of it. At −1, r²SCAN searched for a form that traps two further electrons on metals, of which one lies within 4.2 Å of that site or of the ion. Where there is none, or the level (+1/−1) lies over the conduction edge, it's a shallow donor as far as this search shows, and any such trap is at most metastable. Its starts had the ion at or beside its site, so that form and level are for an ion that has had no time to diffuse away. Parting into a neutral vacancy and a distant ion is often lower, and is estimated apart, where both were calculated. That adds the vacancy's formation energy to that of the added ion that is its cell's lowest in r²SCAN, with no interaction or barrier. Charge 0 wasn't searched, since all three traps of one electron that we tested gave it to the band in a larger cell. A formation energy has the Fermi level at the same method's conduction edge, counts F from ½F₂ and O from ½O₂ at rest, and has Kumagai and Oba's correction for a charge's images. A level (q/q′) is the Fermi level at which those charges' lowest forms tie. Unless they say otherwise, levels are counted from the same method's conduction edge in the perfect cell, with its atoms at rest, so a positive one is in the band. The valence edge is that cell's highest filled level, and a level under it means that the holes would rather be in the band. Two charges' forms may lie at different places, and what is calculated from both then includes the energy of that move. A site that has no such form, as one that traps nothing, has no value. Two sites that lead to one form count once. The methods share their sites, so they can agree on a difference that is only the sites' scatter. At 30 sites of ten such defects in three compositions, r²SCAN's search was repeated with up to twice the starts and other random shakes. Of their 55 forms, 51 kept their energy within 0.05 eV. The other four differed by 0.3 to 0.5 eV (20 to 35% of r²SCAN's mean gap), two each way, so a search can miss a lower form. The two that fell were among the five traps beside F or Cl, so the level (+1/−1) may well be too high, there by 0.15 eV. In cells four times as large, relaxed again in r²SCAN at the lower cutoff and with no new search, 55 formation energies moved by 0.13 eV, and 39 levels by 0.12 (root mean squares; both about 9% of that gap). Those of charged added O, of two holes and of two trapped electrons moved by up to 0.5. At the same structures, 16 r²SCAN levels differed in VASP by 0.04 eV, and 47 formation energies by 0.08 (root mean squares; 3 and 6% of that gap). From each method's conduction edge, 27 two-electron levels of added O, and of N, F or Cl in an O's place, lay on average 0.60 eV higher in r²SCAN than in the RPA with G₀W₀'s edge, and 0.42 higher in HSE06 (20 and 14% of G₀W₀'s gap). DD-PBE0's and HISS's differed from the RPA's by 2 and 4% of it (root mean squares). No energy or level of this defect in an amorphous film was compared with a measurement, so those and their trends with composition are unchecked. In crystals, the enthalpies of making ZnF₂ and GaF₃ from their metals' oxides and F₂, with O₂ given off, were compared with measured ones, at 298 K and with r²SCAN's harmonic modes. HSE06's were 2.5% off (0.05 eV for each F; a root mean square), within our bar of 0.2 eV, r²SCAN's and DD-PBE0's 3%, and HISS's 6%. In crystalline In₂O₃ and ZnO, r²SCAN's search found no form that traps further electrons. That agrees with measured films of In₂O₃ and (Mg,Zn)O, in which F is a shallow donor, though most of their F gives no carrier. HSE06's gap of amorphous InGaZnO₄ is 21% under measured ones, and DD-PBE0's and HISS's are 8 to 9% over."], "members": [{"member": "In:Ga:Zn = 1:0:0, cooled at 30 K/ps", "note": "Over 14 of 14 sites, with a standard error of about 0.09. At 5 of the 14 sites r²SCAN found no trap for further electrons at the defect. Hops were searched at 14 sites, which lets a form settle lower.", "r²SCAN": -1.81, "HSE06": -1.66, "DD-PBE0": -1.38, "HISS": -1.32, "HSE06, relaxed": -1.61}, {"member": "In:Ga:Zn = 5:0:1, cooled at 30 K/ps", "note": "Over 14 of 14 sites, with a standard error of about 0.06. At 2 of the 14 sites r²SCAN found no trap for further electrons at the defect. Hops were searched at 14 sites, which lets a form settle lower.", "r²SCAN": -1.9, "HSE06": -1.74, "DD-PBE0": -1.46, "HISS": -1.39, "HSE06, relaxed": -1.69}, {"member": "In:Ga:Zn = 2:0:1, cooled at 30 K/ps", "note": "Over 15 of 16 sites, with a standard error of about 0.07. At 8 of the 16 sites r²SCAN found no trap for further electrons at the defect. Hops were searched at 16 sites, which lets a form settle lower.", "r²SCAN": -1.84, "HSE06": -1.65, "DD-PBE0": -1.36, "HISS": -1.32, "HSE06, relaxed": -1.6}, {"member": "In:Ga:Zn = 1:0:1, cooled at 10 K/ps", "note": "Over 14 of 14 sites, with a standard error of about 0.08. At 4 of the 14 sites r²SCAN found no trap for further electrons at the defect. Hops were searched at 13 sites, which lets a form settle lower.", "r²SCAN": -1.55, "HSE06": -1.4, "DD-PBE0": -1.11, "HISS": -1.11, "HSE06, relaxed": -1.37}, {"member": "In:Ga:Zn = 1:0:2, cooled at 10 K/ps", "note": "Over 14 of 14 sites, with a standard error of about 0.09. At 3 of the 14 sites r²SCAN found no trap for further electrons at the defect. Hops were searched at 12 sites, which lets a form settle lower.", "r²SCAN": -1.57, "HSE06": -1.4, "DD-PBE0": -1.1, "HISS": -1.11, "HSE06, relaxed": -1.37}, {"member": "In:Ga:Zn = 1:0:3, cooled at 30 K/ps", "note": "Over 14 of 14 sites, with a standard error of about 0.08. At 5 of the 14 sites r²SCAN found no trap for further electrons at the defect. Hops were searched at 14 sites, which lets a form settle lower.", "r²SCAN": -1.42, "HSE06": -1.23, "DD-PBE0": -0.92, "HISS": -0.94, "HSE06, relaxed": -1.2}, {"member": "In:Ga:Zn = 1:0:5, cooled at 30 K/ps", "note": "Over 12 of 12 sites, with a standard error of about 0.13. Hops were searched at 11 sites, which lets a form settle lower.", "r²SCAN": -1.48, "HSE06": -1.28, "DD-PBE0": -0.97, "HISS": -0.98, "HSE06, relaxed": -1.26}], "agreement": {"margin": 0.18, "all methods": {"on_each_member's_sign": {"agree": 7, "disagree": 0}, "on_each_pair's_order": {"agree": 12, "disagree": 0, "too_close_to_tell": 9}}, "HSE06 against r²SCAN": {"on_each_member's_sign": {"agree": 7, "disagree": 0}, "on_each_pair's_order": {"agree": 12, "disagree": 0, "too_close_to_tell": 9}, "mean_difference": 0.173, "mean_absolute_difference_as_percent_of_the_mean_size": 10.5, "mean_absolute_difference_in_changes_between_members_as_percent_of_their_mean_size": 10.7}, "DD-PBE0 against r²SCAN": {"on_each_member's_sign": {"agree": 7, "disagree": 0}, "on_each_pair's_order": {"agree": 12, "disagree": 0, "too_close_to_tell": 9}, "mean_difference": 0.467, "mean_absolute_difference_as_percent_of_the_mean_size": 28.3, "mean_absolute_difference_in_changes_between_members_as_percent_of_their_mean_size": 16.5}, "HISS against r²SCAN": {"on_each_member's_sign": {"agree": 7, "disagree": 0}, "on_each_pair's_order": {"agree": 12, "disagree": 0, "too_close_to_tell": 9}, "mean_difference": 0.486, "mean_absolute_difference_as_percent_of_the_mean_size": 29.4, "mean_absolute_difference_in_changes_between_members_as_percent_of_their_mean_size": 14.9}, "HSE06, relaxed against r²SCAN": {"on_each_member's_sign": {"agree": 7, "disagree": 0}, "on_each_pair's_order": {"agree": 12, "disagree": 0, "too_close_to_tell": 9}, "mean_difference": 0.21, "mean_absolute_difference_as_percent_of_the_mean_size": 12.7, "mean_absolute_difference_in_changes_between_members_as_percent_of_their_mean_size": 9.9}}}, {"quantity": "the mean over sites of the formation energy at charge −1, in eV", "methods_and_checks": ["Plane-wave PAW DFT in our DFT code, in periodic amorphous cells of about 72 metal atoms that a learned potential quenched and r²SCAN relaxed. r²SCAN found the structures, and the hybrids are single points there. DD-PBE0 has 1/ε∞ of exact exchange, and HISS is a double range-separated hybrid. Each site is an O that was chosen at random, apart from its cell's others. \"HSE06, relaxed\" is no single point, but has each structure converged again in HSE06. At each charge DFT relaxed starting structures about the site. Where a first round of those gave a form of the wanted sort, with an even number of electrons, a learned potential proposed more. The lowest form of that sort was taken, which needn't be the lowest in the cell. Where hops were searched, it then settled, step by step, into any lower minimum that it reaches with its charge kept, either over less than 0.2 eV or, if that minimum is no hop away, by a way no higher than its lowest hop. The film wasn't annealed about it. At +1 it's the ion F⁻ at the chosen O's site, or within 2.5 Å of it. At −1, r²SCAN searched for a form that traps two further electrons on metals, of which one lies within 4.2 Å of that site or of the ion. Where there is none, or the level (+1/−1) lies over the conduction edge, it's a shallow donor as far as this search shows, and any such trap is at most metastable. Its starts had the ion at or beside its site, so that form and level are for an ion that has had no time to diffuse away. Parting into a neutral vacancy and a distant ion is often lower, and is estimated apart, where both were calculated. That adds the vacancy's formation energy to that of the added ion that is its cell's lowest in r²SCAN, with no interaction or barrier. Charge 0 wasn't searched, since all three traps of one electron that we tested gave it to the band in a larger cell. A formation energy has the Fermi level at the same method's conduction edge, counts F from ½F₂ and O from ½O₂ at rest, and has Kumagai and Oba's correction for a charge's images. A level (q/q′) is the Fermi level at which those charges' lowest forms tie. Unless they say otherwise, levels are counted from the same method's conduction edge in the perfect cell, with its atoms at rest, so a positive one is in the band. The valence edge is that cell's highest filled level, and a level under it means that the holes would rather be in the band. Two charges' forms may lie at different places, and what is calculated from both then includes the energy of that move. A site that has no such form, as one that traps nothing, has no value. Two sites that lead to one form count once. The methods share their sites, so they can agree on a difference that is only the sites' scatter. At 30 sites of ten such defects in three compositions, r²SCAN's search was repeated with up to twice the starts and other random shakes. Of their 55 forms, 51 kept their energy within 0.05 eV. The other four differed by 0.3 to 0.5 eV (20 to 35% of r²SCAN's mean gap), two each way, so a search can miss a lower form. The two that fell were among the five traps beside F or Cl, so the level (+1/−1) may well be too high, there by 0.15 eV. In cells four times as large, relaxed again in r²SCAN at the lower cutoff and with no new search, 55 formation energies moved by 0.13 eV, and 39 levels by 0.12 (root mean squares; both about 9% of that gap). Those of charged added O, of two holes and of two trapped electrons moved by up to 0.5. At the same structures, 16 r²SCAN levels differed in VASP by 0.04 eV, and 47 formation energies by 0.08 (root mean squares; 3 and 6% of that gap). From each method's conduction edge, 27 two-electron levels of added O, and of N, F or Cl in an O's place, lay on average 0.60 eV higher in r²SCAN than in the RPA with G₀W₀'s edge, and 0.42 higher in HSE06 (20 and 14% of G₀W₀'s gap). DD-PBE0's and HISS's differed from the RPA's by 2 and 4% of it (root mean squares). No energy or level of this defect in an amorphous film was compared with a measurement, so those and their trends with composition are unchecked. In crystals, the enthalpies of making ZnF₂ and GaF₃ from their metals' oxides and F₂, with O₂ given off, were compared with measured ones, at 298 K and with r²SCAN's harmonic modes. HSE06's were 2.5% off (0.05 eV for each F; a root mean square), within our bar of 0.2 eV, r²SCAN's and DD-PBE0's 3%, and HISS's 6%. In crystalline In₂O₃ and ZnO, r²SCAN's search found no form that traps further electrons. That agrees with measured films of In₂O₃ and (Mg,Zn)O, in which F is a shallow donor, though most of their F gives no carrier. HSE06's gap of amorphous InGaZnO₄ is 21% under measured ones, and DD-PBE0's and HISS's are 8 to 9% over."], "members": [{"member": "In:Ga:Zn = 1:0:0, cooled at 30 K/ps", "note": "Over 9 of 14 sites, with a standard error of about 0.26. Those that have it needn't be typical. At 5 of the 14 sites r²SCAN found no trap for further electrons at the defect. At 9 of the 9 the trap is shallow in r²SCAN, and a larger cell may not hold it. Hops were searched at 14 sites, which lets a form settle lower.", "r²SCAN": 1.05, "HSE06": 0.96, "DD-PBE0": 0.68, "HISS": 0.8, "HSE06, relaxed": 0.92}, {"member": "In:Ga:Zn = 5:0:1, cooled at 30 K/ps", "note": "Over 12 of 14 sites, with a standard error of about 0.18. At 2 of the 14 sites r²SCAN found no trap for further electrons at the defect. At 12 of the 12 the trap is shallow in r²SCAN, and a larger cell may not hold it. Hops were searched at 14 sites, which lets a form settle lower.", "r²SCAN": 0.82, "HSE06": 0.73, "DD-PBE0": 0.45, "HISS": 0.57}, {"member": "In:Ga:Zn = 2:0:1, cooled at 30 K/ps", "note": "Over 8 of 16 sites, with a standard error of about 0.21. Those that have it needn't be typical. At 8 of the 16 sites r²SCAN found no trap for further electrons at the defect. At 8 of the 8 the trap is shallow in r²SCAN, and a larger cell may not hold it. Hops were searched at 16 sites, which lets a form settle lower.", "r²SCAN": 0.78, "HSE06": 0.67, "DD-PBE0": 0.38, "HISS": 0.48, "HSE06, relaxed": 0.62}, {"member": "In:Ga:Zn = 1:0:1, cooled at 10 K/ps", "note": "Over 10 of 14 sites, with a standard error of about 0.37. Those that have it needn't be typical. At 4 of the 14 sites r²SCAN found no trap for further electrons at the defect. At 10 of the 10 the trap is shallow in r²SCAN, and a larger cell may not hold it. Hops were searched at 13 sites, which lets a form settle lower.", "r²SCAN": 1.13, "HSE06": 1.0, "DD-PBE0": 0.71, "HISS": 0.82, "HSE06, relaxed": 0.95}, {"member": "In:Ga:Zn = 1:0:2, cooled at 10 K/ps", "note": "Over 11 of 14 sites, with a standard error of about 0.19. Those that have it needn't be typical. At 3 of the 14 sites r²SCAN found no trap for further electrons at the defect. At 10 of the 11 the trap is shallow in r²SCAN, and a larger cell may not hold it. Hops were searched at 12 sites, which lets a form settle lower.", "r²SCAN": 0.76, "HSE06": 0.59, "DD-PBE0": 0.29, "HISS": 0.37, "HSE06, relaxed": 0.55}, {"member": "In:Ga:Zn = 1:0:3, cooled at 30 K/ps", "note": "Over 9 of 14 sites, with a standard error of about 0.26. Those that have it needn't be typical. At 5 of the 14 sites r²SCAN found no trap for further electrons at the defect. At 9 of the 9 the trap is shallow in r²SCAN, and a larger cell may not hold it. Hops were searched at 14 sites, which lets a form settle lower.", "r²SCAN": 1.54, "HSE06": 1.39, "DD-PBE0": 1.09, "HISS": 1.24, "HSE06, relaxed": 1.35}, {"member": "In:Ga:Zn = 1:0:5, cooled at 30 K/ps", "note": "Over 11 of 12 sites, with a standard error of about 0.17. At 11 of the 11 the trap is shallow in r²SCAN, and a larger cell may not hold it. Hops were searched at 11 sites, which lets a form settle lower.", "r²SCAN": 0.88, "HSE06": 0.74, "DD-PBE0": 0.43, "HISS": 0.55, "HSE06, relaxed": 0.7}], "agreement": {"margin": 0.52, "all methods": {"on_each_member's_sign": {"agree": 3, "disagree": 0, "too_close_to_tell": 4}, "on_each_pair's_order": {"agree": 4, "disagree": 0, "too_close_to_tell": 17}}, "HSE06 against r²SCAN": {"on_each_member's_sign": {"agree": 7, "disagree": 0}, "on_each_pair's_order": {"agree": 4, "disagree": 0, "too_close_to_tell": 17}, "mean_difference": -0.126, "mean_absolute_difference_as_percent_of_the_mean_size": 12.6, "mean_absolute_difference_in_changes_between_members_as_percent_of_their_mean_size": null}, "DD-PBE0 against r²SCAN": {"on_each_member's_sign": {"agree": 3, "disagree": 0, "too_close_to_tell": 4}, "on_each_pair's_order": {"agree": 4, "disagree": 0, "too_close_to_tell": 17}, "mean_difference": -0.419, "mean_absolute_difference_as_percent_of_the_mean_size": 42.1, "mean_absolute_difference_in_changes_between_members_as_percent_of_their_mean_size": null}, "HISS against r²SCAN": {"on_each_member's_sign": {"agree": 5, "disagree": 0, "too_close_to_tell": 2}, "on_each_pair's_order": {"agree": 4, "disagree": 0, "too_close_to_tell": 17}, "mean_difference": -0.304, "mean_absolute_difference_as_percent_of_the_mean_size": 30.6, "mean_absolute_difference_in_changes_between_members_as_percent_of_their_mean_size": null}, "HSE06, relaxed against r²SCAN": {"on_each_member's_sign": {"agree": 6, "disagree": 0}, "on_each_pair's_order": {"agree": 3, "disagree": 0, "too_close_to_tell": 12}, "mean_difference": -0.175, "mean_absolute_difference_as_percent_of_the_mean_size": 17.1, "mean_absolute_difference_in_changes_between_members_as_percent_of_their_mean_size": null}}}, {"quantity": "the mean over sites of the Fermi level at which the ion at charge +1 would take two electrons and part into a neutral vacancy and a distant ion, from the conduction edge, in eV", "methods_and_checks": ["Plane-wave PAW DFT in our DFT code, in periodic amorphous cells of about 72 metal atoms that a learned potential quenched and r²SCAN relaxed. r²SCAN found the structures, and the hybrids are single points there. DD-PBE0 has 1/ε∞ of exact exchange, and HISS is a double range-separated hybrid. Each site is an O that was chosen at random, apart from its cell's others. \"HSE06, relaxed\" is no single point, but has each structure converged again in HSE06. At each charge DFT relaxed starting structures about the site. Where a first round of those gave a form of the wanted sort, with an even number of electrons, a learned potential proposed more. The lowest form of that sort was taken, which needn't be the lowest in the cell. Where hops were searched, it then settled, step by step, into any lower minimum that it reaches with its charge kept, either over less than 0.2 eV or, if that minimum is no hop away, by a way no higher than its lowest hop. The film wasn't annealed about it. At +1 it's the ion F⁻ at the chosen O's site, or within 2.5 Å of it. At −1, r²SCAN searched for a form that traps two further electrons on metals, of which one lies within 4.2 Å of that site or of the ion. Where there is none, or the level (+1/−1) lies over the conduction edge, it's a shallow donor as far as this search shows, and any such trap is at most metastable. Its starts had the ion at or beside its site, so that form and level are for an ion that has had no time to diffuse away. Parting into a neutral vacancy and a distant ion is often lower, and is estimated apart, where both were calculated. That adds the vacancy's formation energy to that of the added ion that is its cell's lowest in r²SCAN, with no interaction or barrier. Charge 0 wasn't searched, since all three traps of one electron that we tested gave it to the band in a larger cell. A formation energy has the Fermi level at the same method's conduction edge, counts F from ½F₂ and O from ½O₂ at rest, and has Kumagai and Oba's correction for a charge's images. A level (q/q′) is the Fermi level at which those charges' lowest forms tie. Unless they say otherwise, levels are counted from the same method's conduction edge in the perfect cell, with its atoms at rest, so a positive one is in the band. The valence edge is that cell's highest filled level, and a level under it means that the holes would rather be in the band. Two charges' forms may lie at different places, and what is calculated from both then includes the energy of that move. A site that has no such form, as one that traps nothing, has no value. Two sites that lead to one form count once. The methods share their sites, so they can agree on a difference that is only the sites' scatter. At 30 sites of ten such defects in three compositions, r²SCAN's search was repeated with up to twice the starts and other random shakes. Of their 55 forms, 51 kept their energy within 0.05 eV. The other four differed by 0.3 to 0.5 eV (20 to 35% of r²SCAN's mean gap), two each way, so a search can miss a lower form. The two that fell were among the five traps beside F or Cl, so the level (+1/−1) may well be too high, there by 0.15 eV. In cells four times as large, relaxed again in r²SCAN at the lower cutoff and with no new search, 55 formation energies moved by 0.13 eV, and 39 levels by 0.12 (root mean squares; both about 9% of that gap). Those of charged added O, of two holes and of two trapped electrons moved by up to 0.5. At the same structures, 16 r²SCAN levels differed in VASP by 0.04 eV, and 47 formation energies by 0.08 (root mean squares; 3 and 6% of that gap). From each method's conduction edge, 27 two-electron levels of added O, and of N, F or Cl in an O's place, lay on average 0.60 eV higher in r²SCAN than in the RPA with G₀W₀'s edge, and 0.42 higher in HSE06 (20 and 14% of G₀W₀'s gap). DD-PBE0's and HISS's differed from the RPA's by 2 and 4% of it (root mean squares). No energy or level of this defect in an amorphous film was compared with a measurement, so those and their trends with composition are unchecked. In crystals, the enthalpies of making ZnF₂ and GaF₃ from their metals' oxides and F₂, with O₂ given off, were compared with measured ones, at 298 K and with r²SCAN's harmonic modes. HSE06's were 2.5% off (0.05 eV for each F; a root mean square), within our bar of 0.2 eV, r²SCAN's and DD-PBE0's 3%, and HISS's 6%. In crystalline In₂O₃ and ZnO, r²SCAN's search found no form that traps further electrons. That agrees with measured films of In₂O₃ and (Mg,Zn)O, in which F is a shallow donor, though most of their F gives no carrier. HSE06's gap of amorphous InGaZnO₄ is 21% under measured ones, and DD-PBE0's and HISS's are 8 to 9% over."], "members": [{"member": "In:Ga:Zn = 1:0:0, cooled at 30 K/ps", "note": "Over 8 of 14 sites, with a standard error of about 0.07. Those that have it needn't be typical. At 5 of the 8 the vacancy is shallow in r²SCAN. Hops were searched at 14 sites, which lets a form settle lower.", "r²SCAN": 1.13, "HSE06": 0.97, "DD-PBE0": 0.7, "HISS": 0.66, "HSE06, relaxed": 0.94}, {"member": "In:Ga:Zn = 5:0:1, cooled at 30 K/ps", "note": "Over 9 of 14 sites, with a standard error of about 0.14. Those that have it needn't be typical. At 5 of the 9 the vacancy is shallow in r²SCAN. Hops were searched at 14 sites, which lets a form settle lower.", "r²SCAN": 1.24, "HSE06": 1.12, "DD-PBE0": 0.85, "HISS": 0.86, "HSE06, relaxed": 1.08}, {"member": "In:Ga:Zn = 2:0:1, cooled at 30 K/ps", "note": "Over 11 of 16 sites, with a standard error of about 0.08. Those that have it needn't be typical. At 3 of the 11 the vacancy is shallow in r²SCAN. Hops were searched at 16 sites, which lets a form settle lower.", "HSE06": 0.87, "DD-PBE0": 0.58, "HISS": 0.58, "HSE06, relaxed": 0.82}, {"member": "In:Ga:Zn = 1:0:1, cooled at 10 K/ps", "note": "Over 10 of 14 sites, with a standard error of about 0.08. Those that have it needn't be typical. At 2 of the 10 the vacancy is shallow in r²SCAN. Hops were searched at 13 sites, which lets a form settle lower.", "r²SCAN": 0.89, "HSE06": 0.73, "DD-PBE0": 0.44, "HISS": 0.47, "HSE06, relaxed": 0.7}, {"member": "In:Ga:Zn = 1:0:2, cooled at 10 K/ps", "note": "Over 11 of 14 sites, with a standard error of about 0.07. Those that have it needn't be typical. At 4 of the 11 the vacancy is shallow in r²SCAN. Hops were searched at 12 sites, which lets a form settle lower.", "r²SCAN": 0.84, "HSE06": 0.69, "DD-PBE0": 0.39, "HISS": 0.44, "HSE06, relaxed": 0.66}, {"member": "In:Ga:Zn = 1:0:3, cooled at 30 K/ps", "note": "Over 11 of 14 sites, with a standard error of about 0.05. Those that have it needn't be typical. At 7 of the 11 the vacancy is shallow in r²SCAN. Hops were searched at 14 sites, which lets a form settle lower.", "HSE06": 0.86, "DD-PBE0": 0.56, "HISS": 0.63, "HSE06, relaxed": 0.84}, {"member": "In:Ga:Zn = 1:0:5, cooled at 30 K/ps", "note": "Over 8 of 12 sites, with a standard error of about 0.10. Those that have it needn't be typical. At 3 of the 8 the vacancy is shallow in r²SCAN. Hops were searched at 11 sites, which lets a form settle lower.", "r²SCAN": 1.04, "HSE06": 0.83, "DD-PBE0": 0.52, "HISS": 0.54, "HSE06, relaxed": 0.81}]}, {"quantity": "the mean over sites of the energy of filling the same site's vacancy from ½F₂, from charge 0 to +1, with electrons at the conduction edge, in eV", "methods_and_checks": ["Plane-wave PAW DFT in our DFT code, in periodic amorphous cells of about 72 metal atoms that a learned potential quenched and r²SCAN relaxed. r²SCAN found the structures, and the hybrids are single points there. DD-PBE0 has 1/ε∞ of exact exchange, and HISS is a double range-separated hybrid. Each site is an O that was chosen at random, apart from its cell's others. \"HSE06, relaxed\" is no single point, but has each structure converged again in HSE06. At each charge DFT relaxed starting structures about the site. Where a first round of those gave a form of the wanted sort, with an even number of electrons, a learned potential proposed more. The lowest form of that sort was taken, which needn't be the lowest in the cell. Where hops were searched, it then settled, step by step, into any lower minimum that it reaches with its charge kept, either over less than 0.2 eV or, if that minimum is no hop away, by a way no higher than its lowest hop. The film wasn't annealed about it. At +1 it's the ion F⁻ at the chosen O's site, or within 2.5 Å of it. At −1, r²SCAN searched for a form that traps two further electrons on metals, of which one lies within 4.2 Å of that site or of the ion. Where there is none, or the level (+1/−1) lies over the conduction edge, it's a shallow donor as far as this search shows, and any such trap is at most metastable. Its starts had the ion at or beside its site, so that form and level are for an ion that has had no time to diffuse away. Parting into a neutral vacancy and a distant ion is often lower, and is estimated apart, where both were calculated. That adds the vacancy's formation energy to that of the added ion that is its cell's lowest in r²SCAN, with no interaction or barrier. Charge 0 wasn't searched, since all three traps of one electron that we tested gave it to the band in a larger cell. A formation energy has the Fermi level at the same method's conduction edge, counts F from ½F₂ and O from ½O₂ at rest, and has Kumagai and Oba's correction for a charge's images. A level (q/q′) is the Fermi level at which those charges' lowest forms tie. Unless they say otherwise, levels are counted from the same method's conduction edge in the perfect cell, with its atoms at rest, so a positive one is in the band. The valence edge is that cell's highest filled level, and a level under it means that the holes would rather be in the band. Two charges' forms may lie at different places, and what is calculated from both then includes the energy of that move. A site that has no such form, as one that traps nothing, has no value. Two sites that lead to one form count once. The methods share their sites, so they can agree on a difference that is only the sites' scatter. At 30 sites of ten such defects in three compositions, r²SCAN's search was repeated with up to twice the starts and other random shakes. Of their 55 forms, 51 kept their energy within 0.05 eV. The other four differed by 0.3 to 0.5 eV (20 to 35% of r²SCAN's mean gap), two each way, so a search can miss a lower form. The two that fell were among the five traps beside F or Cl, so the level (+1/−1) may well be too high, there by 0.15 eV. In cells four times as large, relaxed again in r²SCAN at the lower cutoff and with no new search, 55 formation energies moved by 0.13 eV, and 39 levels by 0.12 (root mean squares; both about 9% of that gap). Those of charged added O, of two holes and of two trapped electrons moved by up to 0.5. At the same structures, 16 r²SCAN levels differed in VASP by 0.04 eV, and 47 formation energies by 0.08 (root mean squares; 3 and 6% of that gap). From each method's conduction edge, 27 two-electron levels of added O, and of N, F or Cl in an O's place, lay on average 0.60 eV higher in r²SCAN than in the RPA with G₀W₀'s edge, and 0.42 higher in HSE06 (20 and 14% of G₀W₀'s gap). DD-PBE0's and HISS's differed from the RPA's by 2 and 4% of it (root mean squares). No energy or level of this defect in an amorphous film was compared with a measurement, so those and their trends with composition are unchecked. In crystals, the enthalpies of making ZnF₂ and GaF₃ from their metals' oxides and F₂, with O₂ given off, were compared with measured ones, at 298 K and with r²SCAN's harmonic modes. HSE06's were 2.5% off (0.05 eV for each F; a root mean square), within our bar of 0.2 eV, r²SCAN's and DD-PBE0's 3%, and HISS's 6%. In crystalline In₂O₃ and ZnO, r²SCAN's search found no form that traps further electrons. That agrees with measured films of In₂O₃ and (Mg,Zn)O, in which F is a shallow donor, though most of their F gives no carrier. HSE06's gap of amorphous InGaZnO₄ is 21% under measured ones, and DD-PBE0's and HISS's are 8 to 9% over."], "members": [{"member": "In:Ga:Zn = 1:0:0, cooled at 30 K/ps", "note": "Over 7 of 14 sites, with a standard error of about 0.08. Those that have it needn't be typical. Hops were searched at 14 sites, which lets a form settle lower.", "r²SCAN": -5.34, "HSE06": -4.92, "DD-PBE0": -4.66, "HISS": -5.04, "HSE06, relaxed": -4.88}, {"member": "In:Ga:Zn = 5:0:1, cooled at 30 K/ps", "note": "Over 9 of 14 sites, with a standard error of about 0.25. Those that have it needn't be typical. Hops were searched at 14 sites, which lets a form settle lower.", "r²SCAN": -5.42, "HSE06": -5.08, "DD-PBE0": -4.81, "HISS": -5.26, "HSE06, relaxed": -5.03}, {"member": "In:Ga:Zn = 2:0:1, cooled at 30 K/ps", "note": "Over 11 of 16 sites, with a standard error of about 0.18. Those that have it needn't be typical. Hops were searched at 16 sites, which lets a form settle lower.", "HSE06": -4.72, "DD-PBE0": -4.45, "HISS": -4.83, "HSE06, relaxed": -4.65}, {"member": "In:Ga:Zn = 1:0:1, cooled at 10 K/ps", "note": "Over 10 of 14 sites, with a standard error of about 0.13. Those that have it needn't be typical. Hops were searched at 13 sites, which lets a form settle lower.", "r²SCAN": -4.9, "HSE06": -4.52, "DD-PBE0": -4.25, "HISS": -4.68, "HSE06, relaxed": -4.49}, {"member": "In:Ga:Zn = 1:0:2, cooled at 10 K/ps", "note": "Over 11 of 14 sites, with a standard error of about 0.14. Those that have it needn't be typical. Hops were searched at 12 sites, which lets a form settle lower.", "r²SCAN": -4.79, "HSE06": -4.41, "DD-PBE0": -4.13, "HISS": -4.56, "HSE06, relaxed": -4.38}, {"member": "In:Ga:Zn = 1:0:3, cooled at 30 K/ps", "note": "Over 11 of 14 sites, with a standard error of about 0.09. Those that have it needn't be typical. Hops were searched at 14 sites, which lets a form settle lower.", "r²SCAN": -4.99, "HSE06": -4.63, "DD-PBE0": -4.35, "HISS": -4.83, "HSE06, relaxed": -4.6}, {"member": "In:Ga:Zn = 1:0:5, cooled at 30 K/ps", "note": "Over 8 of 12 sites, with a standard error of about 0.12. Those that have it needn't be typical. Hops were searched at 11 sites, which lets a form settle lower.", "r²SCAN": -5.2, "HSE06": -4.81, "DD-PBE0": -4.52, "HISS": -4.95, "HSE06, relaxed": -4.78}]}, {"quantity": "the mean over sites of the energy of filling the same site's vacancy from ½F₂, from charge +2 to +1, with electrons at the conduction edge, in eV", "methods_and_checks": ["Plane-wave PAW DFT in our DFT code, in periodic amorphous cells of about 72 metal atoms that a learned potential quenched and r²SCAN relaxed. r²SCAN found the structures, and the hybrids are single points there. DD-PBE0 has 1/ε∞ of exact exchange, and HISS is a double range-separated hybrid. Each site is an O that was chosen at random, apart from its cell's others. \"HSE06, relaxed\" is no single point, but has each structure converged again in HSE06. At each charge DFT relaxed starting structures about the site. Where a first round of those gave a form of the wanted sort, with an even number of electrons, a learned potential proposed more. The lowest form of that sort was taken, which needn't be the lowest in the cell. Where hops were searched, it then settled, step by step, into any lower minimum that it reaches with its charge kept, either over less than 0.2 eV or, if that minimum is no hop away, by a way no higher than its lowest hop. The film wasn't annealed about it. At +1 it's the ion F⁻ at the chosen O's site, or within 2.5 Å of it. At −1, r²SCAN searched for a form that traps two further electrons on metals, of which one lies within 4.2 Å of that site or of the ion. Where there is none, or the level (+1/−1) lies over the conduction edge, it's a shallow donor as far as this search shows, and any such trap is at most metastable. Its starts had the ion at or beside its site, so that form and level are for an ion that has had no time to diffuse away. Parting into a neutral vacancy and a distant ion is often lower, and is estimated apart, where both were calculated. That adds the vacancy's formation energy to that of the added ion that is its cell's lowest in r²SCAN, with no interaction or barrier. Charge 0 wasn't searched, since all three traps of one electron that we tested gave it to the band in a larger cell. A formation energy has the Fermi level at the same method's conduction edge, counts F from ½F₂ and O from ½O₂ at rest, and has Kumagai and Oba's correction for a charge's images. A level (q/q′) is the Fermi level at which those charges' lowest forms tie. Unless they say otherwise, levels are counted from the same method's conduction edge in the perfect cell, with its atoms at rest, so a positive one is in the band. The valence edge is that cell's highest filled level, and a level under it means that the holes would rather be in the band. Two charges' forms may lie at different places, and what is calculated from both then includes the energy of that move. A site that has no such form, as one that traps nothing, has no value. Two sites that lead to one form count once. The methods share their sites, so they can agree on a difference that is only the sites' scatter. At 30 sites of ten such defects in three compositions, r²SCAN's search was repeated with up to twice the starts and other random shakes. Of their 55 forms, 51 kept their energy within 0.05 eV. The other four differed by 0.3 to 0.5 eV (20 to 35% of r²SCAN's mean gap), two each way, so a search can miss a lower form. The two that fell were among the five traps beside F or Cl, so the level (+1/−1) may well be too high, there by 0.15 eV. In cells four times as large, relaxed again in r²SCAN at the lower cutoff and with no new search, 55 formation energies moved by 0.13 eV, and 39 levels by 0.12 (root mean squares; both about 9% of that gap). Those of charged added O, of two holes and of two trapped electrons moved by up to 0.5. At the same structures, 16 r²SCAN levels differed in VASP by 0.04 eV, and 47 formation energies by 0.08 (root mean squares; 3 and 6% of that gap). From each method's conduction edge, 27 two-electron levels of added O, and of N, F or Cl in an O's place, lay on average 0.60 eV higher in r²SCAN than in the RPA with G₀W₀'s edge, and 0.42 higher in HSE06 (20 and 14% of G₀W₀'s gap). DD-PBE0's and HISS's differed from the RPA's by 2 and 4% of it (root mean squares). No energy or level of this defect in an amorphous film was compared with a measurement, so those and their trends with composition are unchecked. In crystals, the enthalpies of making ZnF₂ and GaF₃ from their metals' oxides and F₂, with O₂ given off, were compared with measured ones, at 298 K and with r²SCAN's harmonic modes. HSE06's were 2.5% off (0.05 eV for each F; a root mean square), within our bar of 0.2 eV, r²SCAN's and DD-PBE0's 3%, and HISS's 6%. In crystalline In₂O₃ and ZnO, r²SCAN's search found no form that traps further electrons. That agrees with measured films of In₂O₃ and (Mg,Zn)O, in which F is a shallow donor, though most of their F gives no carrier. HSE06's gap of amorphous InGaZnO₄ is 21% under measured ones, and DD-PBE0's and HISS's are 8 to 9% over."], "members": [{"member": "In:Ga:Zn = 1:0:0, cooled at 30 K/ps", "note": "Over 10 of 14 sites, with a standard error of about 0.15. Those that have it needn't be typical. Hops were searched at 14 sites, which lets a form settle lower.", "r²SCAN": -4.1, "HSE06": -3.97, "DD-PBE0": -4.25, "HISS": -4.7, "HSE06, relaxed": -3.99}, {"member": "In:Ga:Zn = 5:0:1, cooled at 30 K/ps", "note": "Over 10 of 14 sites, with a standard error of about 0.15. Those that have it needn't be typical. Hops were searched at 14 sites, which lets a form settle lower.", "r²SCAN": -4.01, "HSE06": -3.93, "DD-PBE0": -4.22, "HISS": -4.64, "HSE06, relaxed": -3.96}, {"member": "In:Ga:Zn = 2:0:1, cooled at 30 K/ps", "note": "Over 13 of 16 sites, with a standard error of about 0.16. Hops were searched at 16 sites, which lets a form settle lower.", "r²SCAN": -3.91, "HSE06": -3.82, "DD-PBE0": -4.12, "HISS": -4.51, "HSE06, relaxed": -3.85}, {"member": "In:Ga:Zn = 1:0:1, cooled at 10 K/ps", "note": "Over 12 of 14 sites, with a standard error of about 0.11. Hops were searched at 13 sites, which lets a form settle lower.", "r²SCAN": -4.27, "HSE06": -4.27, "DD-PBE0": -4.58, "HISS": -5.06, "HSE06, relaxed": -4.3}, {"member": "In:Ga:Zn = 1:0:2, cooled at 10 K/ps", "note": "Over 12 of 14 sites, with a standard error of about 0.22. Hops were searched at 12 sites, which lets a form settle lower.", "r²SCAN": -4.27, "HSE06": -4.25, "DD-PBE0": -4.57, "HISS": -4.99, "HSE06, relaxed": -4.28}, {"member": "In:Ga:Zn = 1:0:3, cooled at 30 K/ps", "note": "Over 11 of 14 sites, with a standard error of about 0.12. Those that have it needn't be typical. Hops were searched at 14 sites, which lets a form settle lower.", "r²SCAN": -4.2, "HSE06": -4.25, "DD-PBE0": -4.58, "HISS": -5.04, "HSE06, relaxed": -4.25}, {"member": "In:Ga:Zn = 1:0:5, cooled at 30 K/ps", "note": "Over 8 of 12 sites, with a standard error of about 0.13. Those that have it needn't be typical. Hops were searched at 11 sites, which lets a form settle lower.", "r²SCAN": -4.39, "HSE06": -4.41, "DD-PBE0": -4.74, "HISS": -5.09, "HSE06, relaxed": -4.42}], "agreement": {"margin": 0.31, "all methods": {"on_each_member's_sign": {"agree": 7, "disagree": 0}, "on_each_pair's_order": {"agree": 4, "disagree": 0, "too_close_to_tell": 17}}, "HSE06 against r²SCAN": {"on_each_member's_sign": {"agree": 7, "disagree": 0}, "on_each_pair's_order": {"agree": 4, "disagree": 0, "too_close_to_tell": 17}, "mean_difference": 0.0357, "mean_absolute_difference_as_percent_of_the_mean_size": 1.3, "mean_absolute_difference_in_changes_between_members_as_percent_of_their_mean_size": null}, "DD-PBE0 against r²SCAN": {"on_each_member's_sign": {"agree": 7, "disagree": 0}, "on_each_pair's_order": {"agree": 4, "disagree": 0, "too_close_to_tell": 17}, "mean_difference": -0.273, "mean_absolute_difference_as_percent_of_the_mean_size": 6.6, "mean_absolute_difference_in_changes_between_members_as_percent_of_their_mean_size": null}, "HISS against r²SCAN": {"on_each_member's_sign": {"agree": 7, "disagree": 0}, "on_each_pair's_order": {"agree": 4, "disagree": 0, "too_close_to_tell": 17}, "mean_difference": -0.697, "mean_absolute_difference_as_percent_of_the_mean_size": 16.7, "mean_absolute_difference_in_changes_between_members_as_percent_of_their_mean_size": null}, "HSE06, relaxed against r²SCAN": {"on_each_member's_sign": {"agree": 7, "disagree": 0}, "on_each_pair's_order": {"agree": 4, "disagree": 0, "too_close_to_tell": 17}, "mean_difference": 0.0143, "mean_absolute_difference_as_percent_of_the_mean_size": 1.2, "mean_absolute_difference_in_changes_between_members_as_percent_of_their_mean_size": null}}}]}